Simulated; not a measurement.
{"formula": "V5MoMn4", "space_group": "P4/mmm", "property": "magnetic ground state among collinear orders", "method": {"name": "r²SCAN", "program": "dft", "known_error": "On metals of V to Ni other than oxides and halides in our tests, it told rightly whether a magnet has a net moment or is an antiferromagnet in 82 of 96, made strong magnets' net moments 14% too large on average, and gave moments to 13 of 22 that have no magnetic order. Its competing phases and elements may have used any of our builds. Put on one zero, their energies agreed within 0.13 meV per atom in nine of ten, but about one magnetic run in fifty ended in another state."}, "notes": ["The moments are spins alone, and a site's is that within a sphere whose radius is about 0.4 of its atom's shortest bond.", "A label such as V1 counts that element's sites, in the structure's order.", "Plain r²SCAN's moments in the antiferromagnetic metals that we tested were about right where the measured ones are large, but 1 to 2 μB too high where those are about 2 μB or less. Plain r²SCAN also gives moments, small or large, to many metals that have no magnetic order.", "r²SCAN's large moments on V made several metals' volumes over 5% too large in our tests."], "caution": "Some of these results are doubtful; see the notes after them.", "values": {"magnetic_order": "antiferromagnetic", "kind_of_order_is_decided_in_this_method": true, "net_moment_μB_per_formula_unit": 0.0, "site_moments_μB": {"V1": [2.02, -2.02], "V2": [1.99, -1.99], "V3": [1.24, -1.24], "Mn1": [2.71, -2.71], "Mn2": [2.68, -2.68]}, "list_of_orders": [{"order": "the ground state's order (spins opposed in all of the Mn2–V2 pairs at 2.57 Å, all of the Mn1–V1 pairs at 2.59 Å, none of the Mn1–Mn2 pairs at 2.94 Å, none of the V3–V3 pairs at 3.01 Å and all at 3.04 Å)", "energy_meV_per_magnetic_atom": -7.8}, {"order": "Mn opposed to V (spins opposed in all of the Mn2–V2 pairs at 2.57 Å, all of the Mn1–V1 pairs at 2.59 Å, none of the Mn1–Mn2 pairs at 2.94 Å, none of the V3–V3 pairs at 3.01 Å and none at 3.04 Å)", "energy_meV_per_magnetic_atom": 0}, {"order": "spins opposed in all of the Mn2–V2 pairs at 2.57 Å, none of the Mn1–Mn2 pairs at 2.94 Å, none of the V3–V3 pairs at 3.01 Å and all at 3.04 Å (1.2 to 1.9 μB on only 4/5 of the V)", "energy_meV_per_magnetic_atom": 71}]}, "structure": {"cell": {"a": 3.004, "c": 14.924}, "sites": [["V", "1a", 0, 0, 0], ["V", "2g", 0, 0, 0.199], ["V", "2g", 0, 0, 0.398], ["Mo", "1d", 0.5, 0.5, 0.5], ["Mn", "2h", 0.5, 0.5, 0.0989], ["Mn", "2h", 0.5, 0.5, 0.2956]], "relaxed_in": "r²SCAN", "starting_structure": "a calculated one from the Alexandria database"}, "ground_state": {"method": "r²SCAN", "program": "dft", "energy_above_hull_meV_per_atom": 16}, "notes_on_the_results": {"notes": ["By their coarse meshes of k-points, the list's energies can be several meV off.", "Spins are opposed in all of the Mn2–V2 pairs at 2.57 Å and in all of the Mn1–V1 pairs at 2.59 Å. The spins form alternating (001) layers, 1.4 to 3.0 Å apart.", "This is the lowest state found from 83 collinear starts. The list's distances and energies, per V or Mn atom, are from rougher runs with fewer k-points, on the structure relaxed from parallel spins. With the two compared states relaxed and with the full k-points, this state lies 8.6 meV per V or Mn atom below the state that parallel spins led to. Some spins of a parallel start turned over by themselves, so there is no relaxed parallel state to compare with. The list leaves out further states, from +72 up."]}}